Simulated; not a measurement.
{"formula": "YSc2Mg6", "space_group": "P6/mmm", "property": "relaxed structure and formation energy", "method": {"name": "r²SCAN", "program": "dft", "known_error": "On alloys and other crystals with few anions or none in our tests, it missed measured formation enthalpies by 0.05 eV per atom and volumes by 1.5% on average. Its competing phases and elements may have used any of our builds. Put on one zero, their energies agreed within 0.13 meV per atom in nine of ten, but about one magnetic run in fifty ended in another state."}, "notes": ["A learned potential took the relaxation's first steps, and DFT finished it. No distortion of lower symmetry was looked for, except any that an order of spins or orbitals brings, so the crystal may be unstable against one.", "The hull is built from a list of measured and predicted phases of these elements, in the same method. Most of those were relaxed by a learned potential and then loosely by DFT, which in a few left the potential's cell as it was.", "In our tests the cohesive energies of 22 transition metals missed by 0.4 eV per atom on average, and a compound carries its elements' errors in proportion.", "The states at the Fermi level are averaged over about 0.1 eV.", "The formation energy is relative to hcp Y (ferromagnetic in r²SCAN, unlike the real metal; the moments lower that metal by about 40 meV per Y atom), hcp Sc (ferromagnetic in r²SCAN, unlike the real metal; the moments lower that metal by about 40 meV per Sc atom) and hcp Mg.", "Our list of phases has no other structure of this formula, so none was compared."], "values": {"formation_energy_eV_per_atom": -0.024, "energy_above_hull_meV_per_atom": 40, "cohesive_energy_eV_per_atom": 2.52, "band_gap_eV": 0.0, "states_at_fermi_level_per_eV_per_atom": 0.76, "unenhanced_sommerfeld_coefficient_mJ_per_K2_per_mol_of_atoms": 1.8, "density_g_per_cm3": 2.46, "volume_Å3_per_atom": 24.31, "magnetic_order": "none", "dimensions_of_bonding": 3, "is_polar": false, "nearest_neighbours_Å": {"Mg–Mg": 2.87, "Sc–Sc": 3.22, "Y–Y": 3.22}, "neighbours": {"Y": "2 Y at 3.22 Å and 12 Mg at 3.40 Å", "Sc": "2 Sc at 3.22 Å and 12 Mg at 3.34 Å", "Mg": "5 Mg (1 at 2.87, 2 at 2.99 and 2 at 3.22 Å), 4 Sc at 3.34 Å and 2 Y at 3.40 Å"}, "lowest_mixture_of_other_formulas": [{"formula": "Y2Mg7", "space_group": "Cmcm", "share_of_atoms": 0.5, "formation_energy_eV_per_atom": -0.092, "structure_is_by_analogy": true}, {"formula": "ScMg", "space_group": "Pm-3m", "share_of_atoms": 0.389, "formation_energy_eV_per_atom": -0.039, "structure_is_from": "the Materials Project"}, {"formula": "ScMg3", "space_group": "P6_3/mmc", "share_of_atoms": 0.111, "formation_energy_eV_per_atom": -0.033, "structure_is_from": "the Materials Project"}], "energy_above_that_mixture_meV_per_atom": 40}, "structure": {"cell": {"a": 8.855, "c": 3.221}, "sites": [["Y", "1a", 0, 0, 0], ["Sc", "2c", "1/3", "2/3", 0], ["Mg", "6k", 0.3381, 0, 0.5]], "relaxed_in": "r²SCAN", "before_relaxation": {"source": "a calculated one from the Alexandria database", "space_group": "P6/mmm", "cell": {"a": 8.888, "c": 3.191}, "sites": [["Y", "1a", 0, 0, 0], ["Sc", "2c", "1/3", "2/3", 0], ["Mg", "6k", 0.3379, 0, 0.5]]}}, "notes_on_the_results": {"notes": ["No lower state came from starting with parallel or opposed spins. The first, coarse run had moments, which died in the relaxation."]}, "run_times": {"relaxation_and_ground_state": ["The learned potential PET-MAD, first guess at the structure, which DFT may not use (9 atoms): 16 s on 4 vCPUs (AMD EPYC).", "r²SCAN single point, 10 runs: from 7 s (9 atoms, 176 k-points, light settings) to 31 s (18 atoms, 96 k-points, spin-polarised, light settings) on 4 vCPUs (AMD EPYC), summing to 2.6 min.", "r²SCAN single point (18 atoms, 88 k-points, spin-polarised, light settings): 18 s on 16 vCPUs (AMD EPYC).", "r²SCAN relaxation, 2 runs (9 atoms, 300 k-points, spin-polarised, 4 steps): 21 s each on 16 vCPUs (AMD EPYC).", "r²SCAN single point with band energies (9 atoms, 300 k-points, bands at 118 k-points): 7 s on 16 vCPUs (AMD EPYC).", "Together these used 29 vCPU-minutes."]}}